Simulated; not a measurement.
{"formula": "Rb2PuCl5", "space_group": "Pnma", "property": "relaxed structure and formation energy", "method": {"name": "r²SCAN+rVV10", "program": "dft", "known_error": "On compounds of Pa to Cm in our tests, with or without rVV10, it missed over 50 measured formation enthalpies by 0.07 to 0.08 eV per atom and 147 volumes by 2.2% on average."}, "notes": ["A learned potential took the relaxation's first steps, and DFT finished it. No distortion of lower symmetry was looked for, except any that an order of spins or orbitals brings, so the crystal may be unstable against one.", "The values with spin–orbit coupling rest on a further run, with no atom moved and the spins started along c. All the others leave it out. With Pa to Cm we haven't tested the coupling's effect on the formation energy against measurement, and it can differ much between functionals and between programs.", "The hull is built from a list of measured and predicted phases of these elements, in the same method. Most of those were relaxed by a learned potential and then loosely by DFT, which in a few left the potential's cell as it was.", "In our tests the cohesive energies of Th to Cm missed by up to 1 eV per atom.", "The density takes Pu's mass number as 244.", "A label such as Cl1 counts that element's sites, in the structure's order.", "The formation energy is relative to bcc Rb, distorted δ-Pu (not its usual form, antiferromagnetic in r²SCAN+rVV10, unlike the real metal) and Cl₂ molecules.", "Our list of phases has no other structure of this formula, so none was compared.", "A partly filled 5f shell has several states in r²SCAN, and a calculation can end in one that is up to 0.1 eV per atom above the lowest, with another gap and another ranking of the magnetic orders.", "The moments on plutonium are the spins alone, without the orbital moment, which opposes the spin and is usually as large or larger. The real moments on plutonium, and their order, may be quite different, or they may vanish. With five 5f electrons plutonium's real moment is about 1 μB at most, and with six it is zero, so a larger spin here doesn't mean a larger real moment.", "Plutonium has no stable isotope, so this crystal is radioactive.", "With spin–orbit coupling a gap in r²SCAN+rVV10 is usually too narrow, so it needn't be nearer the real one than the gap without.", "r²SCAN+rVV10 can choose the wrong magnetic order, or give one to a crystal that really has none."], "caution": "Some of these results are doubtful; see the notes after them.", "structure": {"cell": {"a": 12.874, "b": 8.959, "c": 8.035}, "sites": [["Rb", "8d", 0.169, 0.0078, 0.0642], ["Pu", "4c", 0.0035, 0.25, 0.5656], ["Cl", "4c", 0.009, 0.25, 0.9133], ["Cl", "4c", 0.1831, 0.25, 0.3848], ["Cl", "4c", 0.2982, 0.25, 0.8478], ["Cl", "8d", 0.0715, 0.5405, 0.6686]], "relaxed_in": "r²SCAN+rVV10", "before_relaxation": {"source": "a calculated one from the Materials Project", "space_group": "Pnma", "cell": {"a": 13.159, "b": 8.975, "c": 8.166}, "sites": [["Rb", "8d", 0.1694, 0.0059, 0.0588], ["Pu", "4c", 0.0024, 0.25, 0.5647], ["Cl", "4c", 0.01, 0.25, 0.9074], ["Cl", "4c", 0.1781, 0.25, 0.3846], ["Cl", "4c", 0.3014, 0.25, 0.8479], ["Cl", "8d", 0.0717, 0.5396, 0.6644]]}}, "values": {"formation_energy_eV_per_atom": -2.468, "energy_above_hull_meV_per_atom": 0, "cohesive_energy_eV_per_atom": 3.96, "band_gap_eV": 0.96, "gap_is_direct": true, "least_direct_gap_eV": 0.96, "density_g_per_cm3": 4.25, "volume_Å3_per_atom": 28.96, "magnetic_order": "ferromagnetic", "kind_of_order_is_decided_in_this_method": false, "net_moment_μB_per_formula_unit": 5.0, "formation_energy_with_spin_orbit_eV_per_atom": -2.453, "band_gap_with_spin_orbit_eV": 0.78, "dimensions_of_bonding": 3, "is_polar": false, "nearest_neighbours_Å": {"Pu–Cl": 2.73, "Rb–Cl": 3.23}, "neighbours": {"Rb": "9 Cl at 3.23 to 3.78 Å", "Pu": "7 Cl at 2.73 to 2.87 Å", "Cl1": "1 Pu at 2.79 Å and 4 Rb (2 at 3.23 and 2 at 3.26 Å)", "Cl2": "1 Pu at 2.73 Å and 4 Rb (2 at 3.32 and 2 at 3.37 Å)", "Cl3": "1 Pu at 2.73 Å and 4 Rb (2 at 3.24 and 2 at 3.27 Å)", "Cl4": "2 Pu at 2.83 and 2.87 Å (108° apart) and 3 Rb (1 at 3.45, 1 at 3.46 and 1 at 3.78 Å)"}, "lowest_mixture_of_other_formulas": [{"formula": "PuCl3", "space_group": "P6_3/m", "share_of_atoms": 0.5, "formation_energy_eV_per_atom": -2.514, "structure_is_from": "the Materials Project"}, {"formula": "RbCl", "space_group": "Pm-3m", "share_of_atoms": 0.5, "formation_energy_eV_per_atom": -2.282, "structure_is_from": "the Materials Project"}], "energy_above_that_mixture_meV_per_atom": -70}, "measured": ["Measured at an unlisted temperature: a = 13.093 Å, b = 8.909 Å and c = 8.178 Å (Morss and Fujino, Journal of Solid State Chemistry 72, 353, 1988; COD 1530439). The relaxed volume is 2.9% smaller. In the measured cell, the relaxed fractional coordinates put the farthest atom 0.45 Å from its measured place.", "Measured: volume 29.81 Å³/atom (diffraction)."], "notes_on_the_results": {"notes": ["Through its 7 Cl, Pu shares edges with 2 Pu. That count leaves out Rb.", "The RbCl in the mixture lies 5 meV per atom below its usual form, which is in space group Fm-3m (COD 9009736).", "The relaxed crystal is itself among the listed phases, one from the Materials Project, and the Materials Project or the COD lists a sample in its space group.", "The magnetic order is undecided, since the lowest states are too close to rank with confidence.", "The band gap is direct, at Γ. Both edges of the gap belong to the majority spin. The valence bands are as high at the zone-boundary point k = (0, 0.5, 0), to within 0.01 eV. The conduction bands are as low at the zone-boundary point k = (0.5, 0, 0), to within 0.01 eV. r²SCAN puts the filled 5f levels of plutonium too high and the empty ones too low, so the real gap may be much wider than r²SCAN's, as it was by 1.5 to 2 eV in our tests of three dioxides. Here k is in the reciprocal axes of the conventional cell.", "Its band edges weren't searched for again with spin–orbit coupling, so its gap with that may be too wide."]}, "run_times": {"relaxation_and_ground_state": ["The learned potential PET-OMat, first guess at the structure, which DFT may not use (32 atoms): 8 s on 4 vCPUs (AMD EPYC).", "r²SCAN+rVV10 single point, 17 runs (spin-polarised): from 80 s (32 atoms, 24 k-points, light settings) to 17 min (64 atoms, 3×3×3 k-mesh) on 16 vCPUs (AMD EPYC), summing to 57 min.", "r²SCAN+rVV10 relaxation (32 atoms, 24 k-points, spin-polarised, 6 steps): 6.5 min on 16 vCPUs (AMD EPYC).", "r²SCAN+rVV10 single point with band energies, 3 runs (32 atoms, spin-polarised): from 1.9 min (18 k-points, bands at 16 k-points) to 3.7 min (54 k-points, bands at 59 k-points) on 16 vCPUs (AMD EPYC), summing to 8.1 min.", "r²SCAN+rVV10+SOC single point with band energies (32 atoms, 18 k-points, bands at 16 k-points): 13 min on 16 vCPUs (AMD EPYC).", "Together these used 22 vCPU-hours."]}}